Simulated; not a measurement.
{"material": "amorphous Zn₀.₆Hf₀.₄O₁.₄ on Si", "family": "amorphous insulators on silicon, germanium and other cubic channels", "design": {"channel": "Si", "host": "Zn", "guest": "Hf", "share": 0.4, "nitrogen": 0}, "what": "band alignment of amorphous Zn₀.₆Hf₀.₄O₁.₄ and Si(001), as the mean of 10 stacks", "method": "A stack is periodic, with two abrupt interfaces on Si(001), and has no native oxide, interlayer, hydrogen or fixed charge. The insulator has just enough extra anions to take the electrons of the faces' cut bonds. The insulator was melted and quenched between the faces by the learned potential PET-MAD, with every mass set to 25 u, under restraints that keep the channel whole, its back bonds free of anions, the anions apart and the film unpolarised. Then r²SCAN relaxed it for up to about eight steps at one k-point, with the channel's inner planes held, and lined up the two sides by the potentials at their atoms. The insulator's edges are medians over 6 cells of the glass alone, which PET-MAD quenched and r²SCAN relaxed. They are from PBE0 with 1/ε∞ of exact exchange, in one snapshot of PET-MAD's zero-point and 300 K vibrations. The channel's edges are HSE06's at r²SCAN's lattice, with the valence edge raised as spin–orbit coupling raises r²SCAN's. The code is our DFT code, but for the channel's lattice and spin–orbit shift and the glass's ε∞, which are VASP's. The optical permittivity is from r²SCAN in VASP.", "check_against_measurements": {"summary": "This method failed its check, against internal photoemission from one group on 12 channels and photoemission from seven groups on silicon. Between channels, a change in the insulator's conduction edge over the channel's valence edge was 0.68 eV off (root mean square), where 0.5 was allowed and predicting no change gives 0.70. A change of insulator was 0.69 eV off for electrons, against 0.64, and 0.87 for holes, against 0.92. Without silica, both were about twice as far off as predicting no change. Against internal photoemission, the conduction edges of insulators other than silica lay 0.5 eV too low on silicon, on average, and 0.5 eV too high on germanium. Barriers for holes were 0.7 eV too high on average, and Al₂O₃'s and HfO₂'s on silicon 0.9 to 2.3 eV too high. Nine of the alloy channels weren't compared, SiGe among them. The channel's gap, which the barrier for electrons subtracts, is unchecked, as are the density, the permittivity and the bonds.", "properties": {}}, "caveats": ["The potential feels no long-range field, and it sets where the ions near the interface end up, and so the interface's dipole. Melting eight pairs again in r²SCAN moved their mean barriers by up to 0.7 eV, and the standard errors leave that out.", "A stack has a gap if r²SCAN gives it over 0.3 eV at its one k-point. The others are averaged in, and the mean is unsound if they are the majority.", "By our own rule, a cell is partly crystallised if its cations' strongest Bragg peak is over half a perfect crystal's. Glassy ones have 0.15 to 0.4 of it, and some lie between.", "The hybrid's gaps of these glasses can miss those of real films by about 2 eV either way. Silica's is 9.9 eV against a measured 8.9 (Afanas'ev and Stesmans, 2000)."], "percent_of_stacks_with_a_gap": 100.0, "channel_gap_ev": 1.117, "values": {"electron_barrier_ev": 0.155, "hole_barrier_ev": 3.345, "insulator_gap_ev": 4.616, "density_g_cm3": 7.384, "optical_permittivity": 4.039}, "standard_errors_of_sampling": {"electron_barrier_ev": 0.122, "hole_barrier_ev": 0.088, "insulator_gap_ev": 0.091, "density_g_cm3": 0.059, "optical_permittivity": 0.028}, "standard_deviation_between_stacks_ev": 0.25, "with_the_glass_edges_from": {"r2scan": {"electron_barrier_ev": -0.442, "hole_barrier_ev": 2.19}, "hse06": {"electron_barrier_ev": -0.069, "hole_barrier_ev": 3.009}, "dielectric_dependent_pbe0_at_rest": {"electron_barrier_ev": 0.261, "hole_barrier_ev": 3.4}}, "partly_crystallised_but_counted_with_the_rest": {"stacks": "0 of 10", "cells_of_the_glass": "0 of 6"}, "definitions": "The barrier for holes is the channel's valence edge less the insulator's, and that for electrons is the insulator's conduction edge less the channel's. By our own rule, the glass's valence edge passes over one filled level for every 20 anions, which in oxides usually puts it 0.2 to 0.7 eV under the highest, and with nitrogen can put it further. Its conduction edge passes over up to as many empty levels that are spread over fewer than ten atoms.", "run_times": ["r²SCAN and HSE06 on the channel's crystal in our DFT code (8 atoms): 26 s on 16 vCPUs (Intel Xeon).", "melt, quench and vibrations of the glass with PET-MAD, 6 runs (120 atoms): 1,424 to 3,411 s each on 4 vCPUs (AMD EPYC, Intel Xeon).", "r²SCAN relaxation of the glass in our DFT code, 6 runs (120 atoms): 256 to 557 s each on 16 vCPUs (AMD EPYC, Intel Xeon).", "levels of the glass in our DFT code, once with HSE06 and twice with dielectric-dependent PBE0, 6 runs (120 atoms): 662 to 1,218 s each on 16 vCPUs (AMD EPYC, Intel Xeon).", "melt and quench of the insulator on the channel with PET-MAD, 10 runs (236 atoms): 957 to 4,387 s each on 16 vCPUs (AMD EPYC, Intel Xeon).", "r²SCAN relaxation of the stack in our DFT code, 10 runs (236 atoms): 171 to 645 s each on 16 vCPUs (AMD EPYC, Intel Xeon)."]}